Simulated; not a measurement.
{"formula": "Y2BiO5", "space_group": "P2_1/c", "property": "band gap", "method": {"name": "HSE06, without phonons or spin–orbit coupling, but for the values that name the coupling", "program": "dft", "known_error": "In our tests HSE06 closed several narrow gaps, of up to 0.3 eV, and an optical one of 0.75 eV. A zero can also be false where the real crystal has a lower symmetry."}, "notes": ["The calculation keeps the crystal's symmetry, so it could miss a gap that needs orbitals or charges to order, or atoms to pair."], "caution": "The crystal's structure or ground state is in some doubt; see the notes after the results.", "values": {"band_gap_eV": 0.0, "band_gap_with_spin_orbit_eV": 0.0}, "structure": {"cell": {"a": 9.365, "b": 7.313, "c": 6.683, "beta": 106.54}, "sites": [["Y", "4e", 0.0065, 0.1253, 0.2402], ["Y", "4e", 0.3408, 0.1295, 0.0418], ["Bi", "4e", 0.3313, 0.6189, 0.0568], ["O", "4e", 0.099, 0.127, 0.9463], ["O", "4e", 0.0993, 0.6202, 0.9709], ["O", "4e", 0.283, 0.6403, 0.3597], ["O", "4e", 0.2834, 0.1109, 0.3468], ["O", "4e", 0.4794, 0.1203, 0.7681]], "relaxed_in": "r²SCAN", "starting_structure": "a calculated one from the Alexandria database"}, "ground_state": {"method": "r²SCAN", "program": "dft", "energy_above_hull_meV_per_atom": 101, "band_gap_eV": 0.0, "band_gap_with_spin_orbit_eV": 0.0, "magnetic_order": "none"}, "notes_on_the_results": {"notes": ["The bands touch, cross or nearly do, so any gap is under 0.05 eV.", "The band edges aren't followed once the gap has closed, so how far the bands overlap or have crossed is unknown.", "When HSE06 is made self-consistent with spin–orbit coupling, any gap is still under 0.05 eV.", "The remaining notes are on the crystal's structure and ground state.", "The ground state's bands, in r²SCAN, touch or overlap only slightly, and that functional can close a real gap."]}, "run_times": {"this_property": ["HSE06 single point with band energies (32 atoms, 36 k-points, bands at 9 k-points): 42 s on 32 vCPUs (AMD EPYC).", "HSE06+SOC single point with band energies (32 atoms, 36 k-points, bands at 2 k-points): 24 min on 8 vCPUs (AMD EPYC).", "Together these used 3.5 vCPU-hours."]}}